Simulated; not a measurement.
{"formula": "BaSr3Ti4O12", "space_group": "P4/mmm", "property": "quasiparticle band gap", "method": {"name": "G₀W₀ from r²SCAN with the DFT code's correction for the incomplete basis, without phonons or spin–orbit coupling, but for the values that name the coupling", "program": "The DFT code, with the basis correction from", "known_error": "In our tests on 28 compounds of Ti, V or Cr, G₀W₀ from r²SCAN with the basis correction and the self-energy's diagonal alone missed 9 measured band gaps by 0.3 eV on average (by 6% in the median) and by 0.9 at worst, and was too wide in 7 and too narrow in 2. It lay from 0.27 eV below to 2.61 eV above the 19 measured optical gaps, which excitons can lower, and differed from them by 32% in the median. Spin–orbit coupling was included in 24 of those tests."}, "notes": ["Whether the gap is direct is left open, since the calculated cell is nearly 4 copies of a smaller one, whose bands it folds together.", "For the gap with spin–orbit coupling, each band edge is moved as the coupling moves it in r²SCAN.", "Excitons absorb light below this gap: by some tens of meV in a covalent semiconductor, by up to several tenths of an eV in an oxide, and by 1 to 4 eV where molecular ions or separate groups, such as NO₂⁻ or VO₄³⁻, hold them."], "values": {"band_gap_eV": 3.39, "gap_type": null, "least_direct_gap_eV": null, "numerical_error_eV": 0.25, "quasiparticle_weight_at_valence_top": 0.73, "quasiparticle_weight_at_conduction_bottom": 0.75, "gap_between_the_same_states_in_r²SCAN_eV": 2.23, "gap_between_the_same_states_with_bare_exchange_eV": 14.4, "band_gap_with_spin_orbit_eV": 3.38}, "measured": ["Measured on Ba0.25Sr0.75TiO3 (alloy, Pm-3m): band gap 3.4 eV (film, UV-vis spectrophotometry)."], "structure": {"cell": {"a": 3.929, "c": 15.716}, "sites": [["Ba", "1a", 0, 0, 0], ["Sr", "1b", 0, 0, 0.5], ["Sr", "2g", 0, 0, 0.2524], ["Ti", "2h", 0.5, 0.5, 0.1288], ["Ti", "2h", 0.5, 0.5, 0.3762], ["O", "1c", 0.5, 0.5, 0], ["O", "1d", 0.5, 0.5, 0.5], ["O", "2h", 0.5, 0.5, 0.2522], ["O", "4i", 0, 0.5, 0.1305], ["O", "4i", 0, 0.5, 0.3762]], "relaxed_in": "r²SCAN", "starting_structure": "a calculated one from the Materials Project"}, "ground_state": {"method": "r²SCAN", "program": "dft", "energy_above_hull_meV_per_atom": 4, "band_gap_eV": 2.22, "magnetic_order": "none"}, "notes_on_the_results": {"notes": ["On 36 k-points, with the screening and the empty bands cut off at 100 eV, G₀W₀'s gap is an unconverged 3.37 eV between the final edge states. Extrapolating the mesh, from 16 and 36 points, changes that by +0.04 eV. The DFT code's own correction for the incomplete basis, taken from two further runs on that finer mesh, one without it and one with it and with the program's own choice of bands and screening cutoff, changes it by −0.02 eV. The numerical error is about ±0.25 eV, mostly from the basis. The basis's share of that error isn't measured for this crystal, but is taken as 40% of the correction, and at least 0.25 eV.", "The compact d levels of Ti converge very slowly with the basis in GW, so where they form a band edge, the gap rests on the DFT code's correction for that basis, and may be off by a few tenths of an eV. Its accuracy isn't established for Ti, where the error may be larger.", "Spin–orbit coupling changes r²SCAN's gap by under 0.02 eV.", "As is usual, this G₀W₀ takes only the self-energy's diagonal, and linearises the quasiparticle equation. The weights Z are from the runs without the basis correction.", "The DFT code gives the quasiparticle levels and their correction for the basis, and our own scripts extrapolate them in k-points and interpolate them onto a denser mesh of k-points."]}, "run_times": {"this_property": ["G₀W₀@r²SCAN quasiparticle energies with their ground state (20 atoms, 16 k-points, 631 bands, 100 eV screening cutoff): 40 s on 4 vCPUs (AMD EPYC).", "G₀W₀@r²SCAN quasiparticle energies with their ground state (20 atoms, 36 k-points, 631 bands, 100 eV screening cutoff): 23 s on 16 vCPUs (AMD EPYC).", "r²SCAN single point with band energies (20 atoms, 32 k-points, bands at 7 k-points): 14 s on 4 vCPUs (AMD EPYC).", "G₀W₀@r²SCAN quasiparticle energies without the basis correction, with their ground state (20 atoms, 36 k-points, 631 bands, 100 eV screening cutoff): 3.9 min on 4 vCPUs (Intel Xeon).", "G₀W₀@r²SCAN quasiparticle energies with the basis correction, with their ground state (20 atoms, 36 k-points, 441 bands, 100 eV screening cutoff): 4.8 min on 4 vCPUs (Intel Xeon).", "r²SCAN+SOC single point with band energies (20 atoms, 32 k-points, with a search for the band edges over many further k-points): 3 s on one H100 GPU.", "Together these used 45 vCPU-minutes and 3 s of an H100."]}}